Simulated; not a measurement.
{"material": "amorphous SiO₂/largely crystalline HfO₂ with an oxide layer of 75% Tl and 25% Ti", "family": "dipole layers between amorphous silica and largely crystalline hafnia", "design": {"dopant": "Tl", "codopant": "Ti", "share": 25}, "added_cations_1e14_per_cm2": {"Ti": 1.81, "Tl": 5.44}, "method": "Learned potentials made this structure. NEP89 quenched the two films, and PET-MAD relaxed them, and then, with every mass set to 25 u, melted the middle of the stack at 5000 K, held it at 3200 K for 4.5 ps, cooled it to 1400 K in 9 ps and then to 100 K, and relaxed it. r²SCAN at 500 eV (PAW, Γ point, dipole correction) then relaxed it for up to 12 steps, towards 0.12 eV/Å. Atoms tagged 0 stayed where the potentials put them, and those tagged 2 moved as one body. The undoped stacks' and crystalline oxides' values were calculated beforehand in the DFT code, with the same PAW files. A threshold shift is the vacuum step of a blank, which is the same stack with a layer of HfO₂, less this stack's.", "check_against_measurements": "This method missed its check: for six elements, differences between mean shifts were 0.32 V off, where 0.25 was allowed and predicting no change gives 0.44. That supports a large change's direction, and not its size. The other quantities are unchecked. Measured with Ti alone, in other stacks: about +0.25 V for 1 nm of its oxide (Maeng et al., Applied Physics Letters 96, 082905, 2010). No measured shift was compared for Tl.", "limits": "There is no silicon channel, gate metal or fixed charge, and the layer was put at the interface by hand. The potentials have no explicit long-range electrostatics. PET-MAD's energies favour large dipoles more than r²SCAN's do, so it probably exaggerates differences between layers. The slab's free faces can set its gap. The melt's height is fixed by an assumed volume for each oxide, which the added thickness mostly repeats.", "note": "This is one small glass. Its step scatters from glass to glass by 0.6 to 1.2 V, depending on the layer, so only the mean of many is a prediction. A state's shares are as the DFT code divides it among the atoms, and another division would give other shares.", "zero_of_the_shifts": "The blank only adds HfO₂ to HfO₂, which should shift nothing, yet its vacuum step lies 0.26 ± 0.05 V from that of the stack with no layer, for an unknown cause. So the zero of these shifts is unsure by about that much, and those from the blank were mostly more negative than the measured ones.", "threshold_shift_of_all_cells_V": {"mean": -0.962, "standard_error": 0.072, "cells": 125, "mean_from_the_stack_with_no_layer": -0.69}, "r2SCAN": {"vacuum_step_hafnia_less_silica_eV": 0.234, "slab_gap_eV": 2.872, "highest_filled_state_shares": {"O": 0.95, "Si": 0.0, "Hf": 0.05, "Ti": 0.0, "Tl": 0.0}, "lowest_empty_state_shares": {"O": 0.21, "Si": 0.02, "Hf": 0.01, "Ti": 0.67, "Tl": 0.09}, "threshold_shift_V": -2.059, "largest_force_left_eV_per_angstrom": 0.072, "dopants": {"Ti": {"effective_coordination_number": 4.2, "oxygen_bond_angstrom": 1.89, "share_of_its_oxygens_on_Si": 0.4, "share_of_its_oxygens_on_Hf": 0.5}, "Tl": {"effective_coordination_number": 3.14, "oxygen_bond_angstrom": 2.57, "share_of_its_oxygens_on_Si": 0.65, "share_of_its_oxygens_on_Hf": 0.3}}, "Si_O_Si_bridges": 45, "oxygens_on_one_Si": 6, "O_O_bonds": 0}, "structure_from_the_learned_potentials": {"cell_angstrom": [10.5, 10.5, 29.0], "elements": "O Si O O O O O O Si Si O O O Si O O O Si O O Si O O O Si Si O Si Si Si Si O O O O O O Si Si O Si O Si O O O O O Si Si O O O Si O O O Si O O Si O Si O O Si Si O O O O O Hf O O O Hf O O O O O O O O O Hf O Hf O O O O O O O Hf O O O O O Hf O Hf O O O Hf O Hf Hf Hf O O O Hf O Hf Hf O O O Hf Hf O Hf O Hf O O Hf O O O Hf O Hf Hf Hf O Hf O O Ti O O Tl O Tl Tl Tl Tl O O O Tl O Ti", "tags": "110000110001111101010001101100011000100010010101110001001001010101101000212111222211222212122122111221111212222212121111211221222122111112122111111111111111111", "positions_angstrom": [[0.586, 4.561, 11.6], [0.798, 1.119, 9.215], [7.84, 9.416, 5.634], [8.157, 5.403, 7.423], [1.144, 0.239, 5.881], [3.814, 4.537, 5.621], [6.377, 8.82, 10.285], [6.755, 0.89, 9.692], [5.002, 1.686, 6.156], [2.759, 5.348, 6.584], [5.724, 2.92, 5.41], [5.203, 2.902, 10.185], [5.408, 9.072, 12.735], [3.829, 8.529, 12.744], [8.58, 4.441, 12.454], [5.945, 5.898, 14.498], [7.448, 3.324, 8.932], [9.562, 5.178, 11.447], [1.737, 1.59, 8.003], [3.14, 0.658, 12.006], [8.158, 5.497, 5.796], [0.932, 2.723, 5.683], [3.029, 6.828, 6.002], [9.208, 5.04, 9.829], [9.625, 8.388, 11.738], [9.995, 9.21, 8.686], [9.781, 8.559, 10.12], [1.348, 3.127, 11.383], [6.322, 9.556, 6.2], [4.019, 7.942, 6.618], [8.679, 4.283, 8.474], [4.835, 5.462, 10.044], [6.389, 6.775, 12.012], [1.177, 5.092, 6.483], [6.14, 9.698, 7.818], [0.122, 8.522, 5.638], [1.099, 2.097, 12.594], [4.744, 5.787, 8.48], [5.435, 4.437, 5.865], [9.903, 0.354, 8.736], [5.347, 5.994, 13.033], [5.652, 0.36, 5.54], [0.051, 3.935, 6.261], [4.95, 4.526, 12.398], [9.838, 3.474, 7.655], [4.328, 10.415, 9.593], [8.956, 8.503, 7.674], [1.671, 0.011, 10.027], [3.142, 10.272, 10.682], [6.214, 2.296, 9.077], [4.578, 7.365, 8.055], [5.369, 8.294, 5.786], [9.338, 4.465, 5.307], [6.593, 8.37, 11.828], [8.583, 6.984, 5.396], [2.973, 9.179, 6.527], [0.568, 2.438, 10.108], [1.333, 9.26, 6.484], [5.412, 1.902, 7.702], [2.869, 3.664, 11.015], [9.041, 8.372, 6.052], [3.25, 8.688, 11.196], [1.845, 1.586, 6.383], [8.113, 8.784, 12.235], [5.596, 4.886, 7.427], [4.433, 4.097, 10.926], [5.896, 10.047, 9.358], [3.397, 1.702, 5.974], [9.81, 6.765, 11.88], [3.217, 5.222, 8.167], [0.969, 8.95, 8.041], [6.674, 5.241, 5.166], [6.524, 7.695, 23.407], [7.478, 0.678, 18.221], [10.48, 5.956, 23.781], [9.512, 4.452, 18.094], [8.302, 9.33, 18.383], [9.912, 9.716, 17.121], [2.422, 9.453, 23.828], [5.227, 9.444, 23.777], [2.741, 4.197, 22.004], [0.021, 4.208, 21.818], [1.361, 5.975, 19.894], [6.702, 2.475, 19.855], [2.423, 5.947, 23.822], [7.996, 0.698, 22.016], [6.522, 0.696, 23.404], [7.668, 9.449, 23.834], [0.158, 4.266, 19.709], [0.027, 0.699, 21.821], [7.048, 7.681, 17.955], [10.472, 2.46, 23.772], [2.746, 0.698, 22.013], [1.833, 0.813, 18.524], [5.277, 7.689, 21.819], [7.999, 7.702, 22.023], [3.047, 9.604, 18.35], [4.142, 9.468, 20.143], [2.835, 9.29, 13.741], [5.27, 4.194, 21.811], [2.416, 2.452, 23.823], [4.495, 0.697, 18.071], [5.727, 0.7, 19.7], [0.828, 0.527, 14.642], [3.122, 2.375, 18.212], [0.029, 7.714, 21.828], [9.3, 9.203, 20.082], [7.993, 4.204, 22.011], [3.861, 5.946, 22.294], [7.664, 2.449, 23.822], [9.111, 5.952, 22.307], [1.273, 4.201, 23.401], [2.857, 5.78, 18.536], [5.276, 0.691, 21.816], [3.952, 6.917, 13.03], [5.226, 5.94, 23.773], [5.492, 7.71, 19.676], [4.12, 7.661, 18.158], [0.127, 7.625, 19.815], [8.1, 5.916, 18.479], [5.222, 2.447, 23.77], [9.278, 5.923, 20.189], [4.23, 4.257, 18.073], [1.279, 7.702, 23.411], [1.273, 0.701, 23.406], [1.796, 3.833, 18.676], [3.862, 9.448, 22.3], [7.668, 5.945, 23.832], [9.106, 2.453, 22.298], [6.62, 5.965, 19.868], [10.478, 9.46, 23.792], [3.857, 2.448, 22.293], [4.151, 2.448, 20.096], [7.028, 4.202, 18.048], [6.649, 9.384, 19.805], [8.346, 2.577, 18.382], [1.762, 6.559, 17.056], [6.519, 4.196, 23.399], [0.757, 0.784, 16.697], [9.115, 9.452, 22.312], [2.747, 7.7, 22.016], [5.553, 4.161, 19.653], [1.599, 8.57, 19.105], [9.433, 2.641, 20.06], [0.584, 8.075, 16.694], [0.208, 9.381, 12.406], [9.634, 7.368, 18.023], [1.376, 5.457, 14.897], [0.048, 7.521, 15.177], [4.067, 1.702, 14.67], [1.795, 6.702, 10.118], [8.988, 2.039, 13.08], [8.289, 5.396, 14.785], [9.727, 1.969, 17.051], [2.441, 2.107, 16.343], [4.126, 5.94, 20.165], [5.314, 8.003, 15.86], [1.998, 9.425, 16.594], [1.488, 0.082, 13.113]]}, "structure_after_r2SCAN": {"cell_angstrom": [10.5, 10.5, 29.0], "elements": "O Si O O O O O O Si Si O O O Si O O O Si O O Si O O O Si Si O Si Si Si Si O O O O O O Si Si O Si O Si O O O O O Si Si O O O Si O O O Si O O Si O Si O O Si Si O O O O O Hf O O O Hf O O O O O O O O O Hf O Hf O O O O O O O Hf O O O O O Hf O Hf O O O Hf O Hf Hf Hf O O O Hf O Hf Hf O O O Hf Hf O Hf O Hf O O Hf O O O Hf O Hf Hf Hf O Hf O O Ti O O Tl O Tl Tl Tl Tl O O O Tl O Ti", "tags": "110000110001111101010001101100011000100010010101110001001001010101101000212111222211222212122122111221111212222212121111211221222122111112122111111111111111111", "positions_angstrom": [[0.52, 4.459, 11.688], [0.812, 1.098, 9.229], [7.84, 9.416, 5.634], [8.157, 5.403, 7.423], [1.144, 0.239, 5.881], [3.814, 4.537, 5.621], [6.464, 8.81, 10.263], [6.769, 0.889, 9.682], [5.002, 1.686, 6.156], [2.759, 5.348, 6.584], [5.724, 2.92, 5.41], [5.164, 2.876, 10.152], [5.467, 9.009, 12.696], [3.899, 8.442, 12.699], [8.448, 4.588, 12.442], [6.053, 5.842, 14.43], [7.448, 3.324, 8.932], [9.534, 5.158, 11.467], [1.737, 1.59, 8.003], [3.228, 0.591, 11.984], [8.158, 5.497, 5.796], [0.932, 2.723, 5.683], [3.029, 6.828, 6.002], [9.242, 5.02, 9.821], [9.689, 8.367, 11.742], [9.995, 9.21, 8.686], [9.79, 8.586, 10.126], [1.334, 3.067, 11.441], [6.322, 9.556, 6.2], [4.019, 7.942, 6.618], [8.679, 4.283, 8.474], [4.817, 5.436, 10.036], [6.423, 6.725, 11.927], [1.177, 5.092, 6.483], [6.14, 9.698, 7.818], [0.122, 8.522, 5.638], [1.195, 1.996, 12.631], [4.744, 5.787, 8.48], [5.435, 4.437, 5.865], [9.903, 0.354, 8.736], [5.424, 5.932, 12.98], [5.652, 0.36, 5.54], [0.051, 3.935, 6.261], [4.992, 4.469, 12.372], [9.838, 3.474, 7.655], [4.361, 10.366, 9.574], [8.956, 8.503, 7.674], [1.711, -0.016, 10.012], [3.18, 10.212, 10.657], [6.217, 2.291, 9.078], [4.578, 7.365, 8.055], [5.369, 8.294, 5.786], [9.338, 4.465, 5.307], [6.658, 8.316, 11.797], [8.583, 6.984, 5.396], [2.973, 9.179, 6.527], [0.596, 2.396, 10.139], [1.333, 9.26, 6.484], [5.412, 1.902, 7.702], [2.844, 3.662, 11.044], [9.041, 8.372, 6.052], [3.292, 8.628, 11.16], [1.845, 1.586, 6.383], [8.167, 8.707, 12.256], [5.596, 4.886, 7.427], [4.416, 4.067, 10.92], [5.935, 10.035, 9.365], [3.397, 1.702, 5.974], [9.924, 6.75, 11.827], [3.217, 5.222, 8.167], [0.969, 8.95, 8.041], [6.674, 5.241, 5.166], [7.326, 7.328, 23.416], [8.246, 0.327, 18.244], [11.282, 5.59, 23.79], [10.289, 4.099, 18.1], [9.062, 8.972, 18.424], [10.683, 9.387, 17.176], [3.224, 9.086, 23.837], [6.029, 9.078, 23.786], [3.543, 3.831, 22.013], [0.823, 3.842, 21.827], [2.145, 5.63, 19.863], [7.485, 2.124, 19.884], [3.225, 5.58, 23.831], [8.798, 0.332, 22.026], [7.324, 0.329, 23.413], [8.47, 9.082, 23.843], [0.941, 3.919, 19.721], [0.829, 0.333, 21.83], [7.799, 7.334, 17.98], [11.274, 2.093, 23.781], [3.548, 0.331, 22.022], [2.614, 0.488, 18.576], [6.079, 7.323, 21.828], [8.801, 7.336, 22.032], [3.816, 9.269, 18.386], [4.916, 9.11, 20.141], [2.927, 9.23, 13.688], [6.072, 3.828, 21.82], [3.218, 2.085, 23.832], [5.272, 0.342, 18.072], [6.507, 0.347, 19.715], [1.161, 0.436, 14.727], [3.922, 2.037, 18.202], [0.831, 7.347, 21.837], [10.082, 8.844, 20.095], [8.795, 3.837, 22.02], [4.663, 5.58, 22.303], [8.466, 2.082, 23.832], [9.913, 5.586, 22.316], [2.075, 3.834, 23.41], [3.637, 5.429, 18.524], [6.078, 0.324, 21.825], [4.019, 6.839, 12.974], [6.028, 5.574, 23.782], [6.276, 7.349, 19.682], [4.88, 7.317, 18.156], [0.897, 7.266, 19.832], [8.872, 5.564, 18.478], [6.024, 2.081, 23.779], [10.063, 5.564, 20.188], [5.01, 3.903, 18.063], [2.081, 7.336, 23.42], [2.075, 0.335, 23.415], [2.576, 3.468, 18.687], [4.664, 9.081, 22.309], [8.47, 5.579, 23.841], [9.908, 2.086, 22.307], [7.409, 5.606, 19.876], [11.28, 9.094, 23.801], [4.659, 2.082, 22.302], [4.939, 2.09, 20.084], [7.791, 3.84, 18.063], [7.426, 9.028, 19.834], [9.093, 2.234, 18.438], [2.525, 6.214, 17.039], [7.321, 3.83, 23.408], [1.518, 0.432, 16.79], [9.917, 9.086, 22.321], [3.549, 7.334, 22.025], [6.325, 3.81, 19.667], [2.336, 8.228, 19.062], [10.229, 2.28, 20.06], [1.346, 7.754, 16.727], [0.272, 9.341, 12.437], [10.395, 7.028, 18.038], [1.784, 5.031, 15.066], [0.755, 7.226, 15.226], [4.672, 1.111, 14.588], [1.793, 6.588, 10.251], [9.84, 2.196, 14.595], [8.41, 5.335, 14.674], [10.455, 1.642, 17.03], [3.186, 1.714, 16.346], [4.913, 5.577, 20.149], [5.974, 7.87, 15.91], [2.764, 9.133, 16.589], [1.612, 0.03, 13.094]]}, "run_times": ["melt and quench of 2 cells with the learned potential PET-MAD, 64 runs (159 atoms): 1,997 to 5,311 s each on 4 vCPUs (AMD EPYC, Intel Xeon).", "r²SCAN relaxation, 125 runs (159 atoms): 112 to 1,273 s each on 16 vCPUs (AMD EPYC, Intel Xeon).", "HSE06 single point, 4 runs (159 atoms): 459 to 720 s each on 16 vCPUs (AMD EPYC)."]}